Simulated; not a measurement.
{"formula": "AsPO5", "space_group": "P2_12_12_1", "property": "Pockels effect", "method": {"name": "r²SCAN perturbation theory for χ⁽²⁾, the Raman tensors, the Born charges and the vibrations at Γ, in a clamped cell at 0 K and at low optical frequency", "program": "The DFT code, with our own scripts for combining those by Veithen, Gonze and Ghosez's formula", "known_error": "In our tests on ten bulk crystals with gaps over 1.5 eV in r²SCAN, a main entry was typically 16% from the measured one and 0.6 to 1.3 times it, but three or four times off against films of AlN and GaN, and other entries were rougher."}, "notes": ["r is in Voigt's notation, with x, y and z along a, b and c. Symmetry gives the entries that aren't listed, and all change sign in the inverted crystal.", "Each largest value is over all polarisations of the light and directions of the field. The field's sense, which isn't given, is the one that makes r positive, and its parts' signs follow that.", "A field E changes the refractive index n by −n³rE/2.", "The remaining notes are on the crystal's structure and ground state.", "The gap in r²SCAN is typically 20 to 30% too narrow, by our tests."], "structure": {"cell": {"a": 4.549, "b": 8.181, "c": 8.471}, "sites": [["As", "4a", 0.1229, 0.1501, 0.4017], ["P", "4a", 0.1121, 0.534, 0.7828], ["O", "4a", 0.0436, 0.5037, 0.9597], ["O", "4a", 0.0886, 0.82, 0.0394], ["O", "4a", 0.1571, 0.5964, 0.2465], ["O", "4a", 0.1636, 0.0206, 0.8216], ["O", "4a", 0.2136, 0.7117, 0.7521]], "relaxed_in": "r²SCAN", "starting_structure": "a measured one from the Crystallography Open Database"}, "values": {"largest_r_pm_per_V": 0.37, "largest_n3r_pm_per_V": 2.03, "largest_n3r_over_the_permittivity_along_the_field_pm_per_V": 0.27, "of_the_largest_r": {"light_polarised": "at θ = 90° from z and φ = 45° from x", "field": "along c", "electrons_part_pm_per_V": 0.12, "ions_part_pm_per_V": 0.26, "clamped_permittivity_along_the_field": 7.57, "vibrations_that_give_most": [{"frequency_cm-1": 682, "part_pm_per_V": 0.22, "kinetic_energy": "75% on O and 22% on P"}, {"frequency_cm-1": 354, "part_pm_per_V": -0.15, "kinetic_energy": "86% on O and 13% on As"}]}, "r_pm_per_V": {"r63": -0.37, "r52": 0.23, "r41": 0.09}, "electrons_parts_pm_per_V": {"r63": -0.12, "r52": -0.11, "r41": -0.12}, "ions_parts_pm_per_V": {"r63": -0.26, "r52": 0.34, "r41": 0.21}, "refractive_indices_for_light_polarised": {"along a": 1.79, "along b": 1.733, "along c": 1.743}}, "ground_state": {"method": "r²SCAN", "program": "dft", "energy_above_hull_meV_per_atom": 0, "magnetic_order": "none"}, "notes_on_the_results": {"notes": ["The electrons' response keeps r²SCAN's own gap, which is about 3.3 eV on its k-mesh, though a mesh can miss the band edges. The cell is clamped, as above its acoustic resonances, so the part that a piezoelectric strain adds is left out.", "The product n³r is largest for about the same light and field as r.", "The ratio of n³r to the clamped permittivity along the field is largest for about the same light and field as r.", "The remaining notes are on the crystal's structure and ground state.", "An estimate puts this formula's other structure higher. It rests on a stored DFT result in the DFT code's r²SCAN+rVV10, shifted by a fit to the scale of the DFT code's r²SCAN. Only the shift depends on a structure that a learned potential relaxed."]}, "run_times": {"this_property": ["r²SCAN DFPT Raman tensors and χ⁽²⁾ with their ground state (28 atoms, 16 k-points, 45-point k-mesh for the density and further k-points of its own for the field's response): 1.9 min on 16 vCPUs (AMD EPYC).", "r²SCAN DFPT Γ-point phonons, permittivity and Born charges with their ground state (28 atoms, 45 k-points, further k-points of its own for the field's response): 99 s on 16 vCPUs (AMD EPYC).", "Together these used 57 vCPU-minutes."]}}